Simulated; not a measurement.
{"formula": "ZnS", "space_group": "P6_3mc", "property": "point defect", "of": {"defect": "Al on Zn's site", "site": ["Zn", "2b", "1/3", "2/3", 0.3751]}, "method": {"name": "HSE06 supercell at one k-point, with the atoms held where r²SCAN left them after a search in PBEsol, and corrected for its size", "program": "VASP 6.6.1, with our DFT code for the band gap and the permittivities, and pydefect 0.10.1 for the correction", "known_error": "Twenty donors' levels were 0.13 eV from measured ones on average, but the eight deeper than 0.1 eV were 0.3 off and the worst 1.2."}, "notes": ["Only the nearest neighbours are listed, so longer bonds may be left out.", "The remaining notes are on the crystal's structure and ground state.", "The gap in r²SCAN is typically 20 to 30% too narrow, by our tests."], "caution": "Some of these results are doubtful; see the notes after them.", "values": {"host_band_gap_eV": 3.39, "stable_charges": [1, 0], "transition_levels": [{"charges": "+1/0", "above_valence_band_eV": 3.35, "below_conduction_band_eV": 0.04, "kind": "shallow donor"}]}, "measured": ["Measured on ZnS (phase not stated): defect level below the conduction band 0.1 eV (for Al, donor, approximate).", "Measured on ZnS (phase not stated): defect level below the conduction band 0.1 eV (for Al, donor, Al on Zn site).", "Measured on ZnS (phase not stated): defect level below the conduction band 0.074 eV (single crystal, for Al, shallow donor, thermal ionisation energy).", "Measured on ZnS (phase not stated): defect level below the conduction band 100 meV (for Al, donor)."], "structure": {"cell": {"a": 3.81, "c": 24.913}, "sites": [["Zn", "2a", 0, 0, 0], ["Zn", "2b", "1/3", "2/3", 0.1249], ["Zn", "2b", "1/3", "2/3", 0.3751], ["Zn", "2b", "1/3", "2/3", 0.75], ["S", "2a", 0, 0, 0.0937], ["S", "2b", "1/3", "2/3", 0.2186], ["S", "2b", "1/3", "2/3", 0.4688], ["S", "2b", "1/3", "2/3", 0.8438]], "relaxed_in": "r²SCAN", "starting_structure": "a measured one from the Crystallography Open Database"}, "ground_state": {"method": "r²SCAN", "program": "our DFT code", "energy_above_hull_meV_per_atom": 0, "magnetic_order": "none"}, "notes_on_the_results": {"notes": ["Charges from +1 to −1 were calculated, in a supercell of 112 atoms whose images lie 10.1 Å apart. There, at one mean-value k-point, away from Γ, VASP relaxed twelve defect structures with PBEsol, and then, with r²SCAN, the best at each charge that the defect held. A relaxation stops, often at its first step in the second functional, once it is predicted to gain under 4 meV more in the first or 8 meV in the second, and that gain is counted. One that runs out of steps may have up to 50 meV left. The size correction (after Kumagai and Oba) uses a static permittivity of 8.5 to 8.6 by axis. Of three sites it is on the one that is lowest at a charge of +1, by 0.00 and 0.02 eV in PBEsol. Its other charges were started only there, and on another site its levels may differ. Of the four sites that Zn has, only three were calculated.", "VASP then ran HSE06 on three of the defect's structures and on the perfect cell, with the atoms held. Those are the states that were stable in r²SCAN or might become so, and the hybrid hasn't tested any other charge. The valence-band top is the perfect cell's highest level, moved by r²SCAN's step from its k-point to the true top, and the gap of 3.4 eV is HSE06's by our DFT code.", "As the Fermi level rises through the gap, the defect's charge goes from +1 to 0. (+1/0) is shallow: no deeper state of its electron was found, and a hydrogen-like model with a calculated band mass of 0.2 free-electron masses binds it by roughly 0.038 eV. No negative state was found to be stable in the gap (though the crossing (+1/−1) lies only 0.31 eV inside the conduction band).", "Counting from the valence-band top, the study from r²SCAN's energies, in the same gap, has (+1/0) shallow, about 0.038 eV from the conduction-band bottom by a hydrogen-like model.", "At a charge of +1, it has 4 S at 2.27 Å, where Zn had 4 S at 2.33 Å.", "A shallow level's depth isn't the hybrid's own, since the model takes its mass and permittivity from the study in r²SCAN. HSE06 often makes so wide a gap too narrow, by a few tenths of an eV or, in the widest, by over 2 eV, so levels may lie further from one edge or both than is given, and one just inside the true gap may be missed.", "Another form of this crystal is 1 meV per atom lower, so this one may be unstable to a distortion that this supercell can't hold."]}, "run_times": {"this_property": ["Our DFT code, r²SCAN single point (16 atoms, 36 k-points): 8 s on 4 vCPUs (Intel Xeon 6975P-C).", "Our DFT code, HSE06 single point (16 atoms, 36 k-points): 28 s on 16 vCPUs (AMD EPYC).", "Our DFT code, r²SCAN single point with band energies (16 atoms, 128 k-points, bands at 4 k-points): 19 s on 4 vCPUs (Intel Xeon 6975P-C).", "Our DFT code, r²SCAN DFPT Γ-point phonons, permittivity and Born charges with their ground state (16 atoms, 98 k-points, further k-points of its own for the field's response): 97 s on 16 vCPUs (AMD EPYC).", "pydefect, finite-size charge corrections, 17 runs: 2 to 5 s each on 4 vCPUs, summing to 51 s.", "Its runs, timed or not, include those on the perfect crystal, and the semilocal search for the defect's structures."]}}